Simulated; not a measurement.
{"property": "migration barrier of a dopant or an impurity", "host": "SrTiO3", "host_structure": "tetragonal", "guest": "Ga", "defect": "interstitial Ga", "charge": 3, "unpaired_electrons": 0, "choice_of_charge": "A rough first look in r²SCAN tried the charges +3 and +1, and set aside +1, for which it had no lowest form that held its carriers. This one was taken as the only one left. It needn't be the stable one at a given Fermi level.", "definition": "The highest point of the lowest path that was found on which the guest can travel without end in at least one direction, counted from the defect's lowest form (a form is a relaxed local minimum), at a fixed charge and spin. As for diffusion in equilibrium, the path needn't pass through that form, though a guest that starts there has to get out of it first. The guest may take a host atom's site while that atom stays beside it (within 3.3 Å for the lowest form, unless the path has a lower one, and about 4.7 Å on the way, or 0.3 Å more in the larger cell). It leaves out the energy to form the defect, and any trapping at others.", "method": "Plane-wave PAW DFT in our DFT code, on the host's r²SCAN lattice, with the supercell fixed and all atoms free. Forms were relaxed from many starts and joined by climbing-image elastic bands, in r²SCAN at 420 eV, in 80 sites with one mean-value k-point. The search then went on from its low forms and hops in 270 sites with one mean-value k-point. In all it took 191 relaxations and 172 bands in r²SCAN. r²SCAN's barrier is from single points on the deciding structures, at 520 eV with 2×2×2 k-points. HSE06's adds to each of those the change from r²SCAN to HSE06 in the 80-site cell, where both relaxed the forms and the bands. HSE06 had no search of its own. The barrier has no spin polarisation. Single points at 420 eV, with the searches' k-points, then tested the lowest form and the highest saddle against r²SCAN's triplet and, if that lay under 2.5 eV above, against a start with opposite spins. Warnings about magnetism can come from those. A charged cell has a uniform background, and no correction, which would nearly cancel in a barrier. There is no zero-point, thermal, spin–orbit or added dispersion term.", "known_errors": "Against measured barriers of interstitials, r²SCAN missed 13 in covalent semiconductors, mostly silicon, by 0.11 eV on average (at worst 0.75 too low); 5 of H, Li and He in TiO₂, SnO₂ and In₂O₃ by 0.42 eV on average (at worst 1.15 too low); and 10 loosely measured ones, most in nitrides, by 0.43 eV on average (at worst 1.15 too low). HSE06 did about as well. None was of a halogen or in HfO₂, ZrO₂ or Al₂O₃, and a measured barrier can include trapping or be along a harder direction. The search can miss a lower form or path. A second one, with other random starts and twice the effort, moved 3 of 97 barriers by over 0.1 eV. VASP, on the same structures, came within 0.02 eV of 18 r²SCAN barriers of closed-shell defects in hosts with a gap, on average, and 0.11 at worst.", "migration_barrier_eV": {"r2SCAN": 0.33, "HSE06": 0.39}, "r2SCAN_barrier_is_for_travel": "in all three dimensions, to within about 0.05 eV", "directions": {"about": "These are r²SCAN's as relaxed, and those by extent count from form A. Directions and planes are in the conventional cell, and stand for their equivalents, which together may span more dimensions than one path does. All but the lowest had a lighter search, and so are upper bounds.", "r2SCAN_barriers_by_extent_of_travel_eV": {"within the (0 0 1) plane": 0.33, "in all three dimensions": 0.34}}, "path": {"about": "Structures and energies here are r²SCAN's as relaxed, before the final single points, and energies count from form A. A letter stands for all of a form's copies by symmetry, and a hop may be taken either way. Up to five of the lowest forms are listed, with those on the path. Other atoms than those named may lie well off their sites.", "forms": {"A": {"r2SCAN_energy_eV": 0.0, "is": "Ga between the sites. Nearest to the guest are 4 O at 1.84 to 1.86 Å."}, "B": {"r2SCAN_energy_eV": 0.04, "is": "Ga between the sites. Nearest to the guest are 4 O at 1.85 to 1.86 Å."}, "C": {"r2SCAN_energy_eV": 0.08, "is": "Ga between the sites. Nearest to the guest are 4 O at 1.85 to 1.86 Å."}, "D": {"r2SCAN_energy_eV": 0.09, "is": "Ga between the sites. Nearest to the guest are 4 O at 1.80 to 1.92 Å."}, "E": {"r2SCAN_energy_eV": 0.09, "is": "Ga between the sites. Nearest to the guest are 4 O at 1.80 to 1.92 Å."}, "F": {"r2SCAN_energy_eV": 0.12, "is": "Ga between the sites. Nearest to the guest are 4 O at 1.80 to 1.92 Å."}, "G": {"r2SCAN_energy_eV": 0.15, "is": "Ga between the sites. Nearest to the guest are 4 O at 1.80 to 1.92 Å."}, "H": {"r2SCAN_energy_eV": 0.19, "is": "Ga between the sites. Nearest to the guest are 5 O at 1.77 to 2.01 Å."}}, "hops": [{"hop": 1, "between": ["G", "B"], "largest_moves": "Ga by 0.8 Å", "r2SCAN_energies_along_it_eV": [0.15, 0.21, 0.33, 0.33, 0.07, 0.03], "is_the_highest": true}, {"hop": 2, "between": ["H", "G"], "largest_moves": "Ga by 0.6 Å and O by 0.5 Å", "r2SCAN_energies_along_it_eV": [0.19, 0.25, 0.21, 0.2, 0.15]}, {"hop": 3, "between": ["F", "H"], "largest_moves": "Ga by 0.5 Å and O by 0.5 Å", "r2SCAN_energies_along_it_eV": [0.13, 0.16, 0.22, 0.2, 0.19]}, {"hop": 4, "between": ["F", "F"], "largest_moves": "Ga by 1.4 Å", "r2SCAN_energies_along_it_eV": [0.15, 0.24, 0.24, 0.21, 0.15]}], "a_sequence_of_hops_that_repeats": [1, 2, 3, 4, 3, 2, 1], "at_the_highest_saddle": "Nearest to the guest are 4 O at 1.82 to 1.98 Å.", "r2SCAN_top_of_the_lowest_path_found_that_passes_through_A_as_relaxed_eV": 0.34}, "r2SCAN_as_relaxed_by_sites_in_the_supercell_eV": {"80": 0.39, "270": 0.33, "80, for the larger cell's form and saddle": 0.42}, "structures": {"about": "The cells are the host's r²SCAN ones. The atoms are those within 4.5 Å of the guest, in Å from it, as r²SCAN relaxed them. The saddle needn't lie beside the lowest form.", "space_group": "I4/mcm (140)", "conventional_cell_ang": [[5.518, 0.0, 0.0], [0.0, 5.518, 0.0], [0.0, 0.0, 7.827]], "supercell_ang": [[-16.554, 0.0, 0.0], [0.0, 16.554, 0.0], [8.277, -8.277, -11.741]], "lowest_form": ["Ga 0.00 0.00 0.00", "O -1.30 -1.30 -0.16", "O 1.30 1.30 0.20", "O -1.31 1.32 0.01", "O 1.32 -1.31 0.04", "Sr 0.00 0.00 2.58", "Sr 0.05 0.04 -2.61", "Ti -2.90 0.02 -0.08", "Ti 0.02 -2.90 -0.08", "Ti 0.02 2.91 -0.09", "Ti 2.91 0.02 -0.09", "O 2.63 0.09 -1.96", "O -2.62 -0.07 1.99", "O 0.11 2.65 -1.96", "O -0.08 -2.64 1.99", "O 0.11 -2.83 -1.96", "O -2.84 0.09 -1.96", "O -0.08 2.85 1.99", "O 2.87 -0.06 1.99", "O -4.08 -1.39 0.02", "O -1.39 -4.08 0.00", "O 1.42 4.09 0.00", "O 4.09 1.42 -0.02", "O -4.10 1.39 0.13", "O 1.39 -4.10 0.13", "O -1.37 4.11 -0.13", "O 4.12 -1.37 -0.13", "Sr -2.75 -2.75 1.93", "Sr -2.74 2.77 1.93", "Sr 2.77 -2.74 1.94", "O -1.39 -1.39 -3.89", "Sr 2.76 2.76 1.94", "Sr -2.74 -2.74 -2.05", "O 1.43 1.42 3.89", "Sr -2.75 2.78 -2.04", "Sr 2.78 -2.75 -2.05", "Sr 2.79 2.79 -2.04", "O 1.42 -1.38 3.99", "O -1.39 1.40 -3.99", "O -1.37 1.41 4.01", "O 1.40 -1.39 -4.01"], "highest_saddle": ["Ga 0.00 0.00 0.00", "O -0.26 -0.88 -1.57", "O -1.69 0.71 0.31", "O 0.20 -0.29 1.83", "O 0.25 1.62 -1.11", "O 1.51 -1.69 0.25", "Sr 2.15 1.25 0.48", "Ti -1.52 0.91 -1.83", "Sr -1.53 -2.24 0.41", "Ti -1.40 0.85 2.38", "Ti 1.49 -2.02 -1.64", "O 0.08 2.34 2.17", "O 2.80 -0.37 -1.66", "Ti 1.48 -1.92 2.28", "O -2.88 -0.35 -1.90", "O -2.56 -0.63 2.49", "Sr -1.27 3.56 0.34", "O 2.98 -0.48 2.29", "O 0.28 -3.48 -1.57", "O 0.03 -3.15 2.19", "O -1.09 0.99 -3.60", "O -2.50 2.44 -1.76", "Sr 1.51 0.84 -3.53", "O 1.65 3.72 0.33", "O 3.01 2.38 -1.61", "O -2.70 2.17 2.38", "Sr -4.15 0.83 0.35", "O 1.41 -1.85 -3.56", "Sr -1.32 -1.95 -3.59", "Ti 1.60 3.70 -1.59", "O -3.98 -1.81 0.30", "O -2.57 -3.18 -1.66", "O -1.07 0.83 4.21", "O 2.94 2.32 2.41"]}, "warnings_in_any_run_including_those_set_aside": {"cutoff_below_recommended": "The cutoff of 420 eV is below the recommended 500 eV.", "neb_end_point": "The first end point is at least 0.006 eV higher than another geometry on the same side of the energy maximum, so the barrier from this end point is underestimated.", "barrier_in_doubt": "The path is highest at an end point, so it has no barrier, to the accuracy of force_tolerance.", "lost_moment": "An atom or the cell lost its initial magnetic moment."}, "run_times": ["a first look at one charge, with several r²SCAN relaxations side by side, in our DFT code (81 atoms): 152 s on 16 vCPUs (AMD EPYC).", "a stretch of the search, which is many r²SCAN relaxations and elastic bands, in our DFT code, 9 runs (81 to 271 atoms): 2,497 to 8,682 s each on 16 vCPUs (AMD EPYC).", "r²SCAN single point, in our DFT code, 2 runs (81 atoms): 20 to 24 s each on 16 vCPUs (AMD EPYC).", "r²SCAN single point, at the higher cutoff and on the finer mesh, in our DFT code, 9 runs (271 atoms): 367 to 454 s each on 16 vCPUs (AMD EPYC).", "relaxations in r²SCAN and then in HSE06, in our DFT code, 3 runs (81 atoms): 73 to 134 s each on 16 vCPUs (AMD EPYC).", "elastic bands in r²SCAN and then in HSE06, with their ends' relaxations, in our DFT code, 6 runs (81 atoms): 411 to 953 s each on 16 vCPUs (AMD EPYC).", "HSE06 single point, in our DFT code (81 atoms): 53 s on 16 vCPUs (AMD EPYC).", "r²SCAN single points that test a closed shell against spin-polarised states, in our DFT code, 3 runs (81 to 271 atoms): 52 to 506 s each on 16 vCPUs (AMD EPYC)."]}